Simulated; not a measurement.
{"formula": "Ca3AlN3", "space_group": "P2_1/c", "property": "point defect", "of": {"defect": "Pr on Ca's site", "site": ["Ca", "4e", 0.076, 0.1419, 0.1495]}, "method": {"name": "r²SCAN supercell at one k-point, searched from several starting structures in PBEsol, corrected for its size, and set against HSE06's band edges, with the 4f electrons of Pr held in the core, as many as Pr³⁺ has", "program": "VASP 6.6.1, with our DFT code for the band edges and the permittivity, and pydefect 0.10.1 for the correction", "known_error": "This sort of defect wasn't checked systematically, but donors' levels deeper than 0.1 eV were 0.4 eV from measured ones on average, and anion vacancies' 0.6 eV; any level at which the 4f shell of Pr gains or loses an electron is missing, and so is any charge that needs one; formation energies were 0.5 eV off for Schottky and Frenkel pairs, nearly all in halides, and a like calculation of neutral oxygen vacancies was 0.8 eV off."}, "notes": ["The 4f electrons of Pr are held in the core, so any band edge, level or trapping that they would bring is left out.", "The remaining notes are on the crystal's structure and ground state.", "The gap in r²SCAN is typically 20 to 30% too narrow, by our tests."], "caution": "Some of these results are doubtful; see the notes after them.", "structure": {"cell": {"a": 6.854, "b": 6.099, "c": 9.761, "beta": 93.83}, "sites": [["Ca", "4e", 0.076, 0.1419, 0.1495], ["Ca", "4e", 0.3529, 0.7175, 0.8047], ["Ca", "4e", 0.3729, 0.2069, 0.9238], ["Al", "4e", 0.1601, 0.5904, 0.0601], ["N", "4e", 0.1033, 0.0389, 0.3823], ["N", "4e", 0.2585, 0.6242, 0.5288], ["N", "4e", 0.3397, 0.0685, 0.6762]], "relaxed_in": "r²SCAN", "starting_structure": "a calculated one from the Materials Project"}, "values": {"host_band_gap_eV": 3.64, "stable_charges": [1, 0], "further_charges_may_be_stable": true, "transition_levels": [{"charges": "+1/0", "above_valence_band_eV": null, "below_conduction_band_eV": null}], "formation_energy_with_fermi_level_at_valence_band_top_eV": {"+1": -1.43, "0": null, "-1": 5.57}, "formation_energy_with_fermi_level_in_mid_gap_eV": 0.4, "growth_for_these_energies": {"favours_the_defect": "most", "chemical_potentials_from_elements_at_0_K_eV": {"Pr": -1.32, "Ca": -0.51}, "in_equilibrium_with": ["solid Ca₃Al₂N₄ from the Materials Project", "solid Ca₂N from the Materials Project", "solid PrN from the Materials Project"]}, "unpaired_electrons_outside_4f_shells": {"+1": 0, "0": 1}}, "ground_state": {"method": "r²SCAN", "program": "our DFT code", "energy_above_hull_meV_per_atom": 0, "magnetic_order": "none"}, "notes_on_the_results": {"notes": ["Charges from +1 to −1 were calculated, in a supercell of 112 atoms whose images lie 12.2 Å apart. There, at one mean-value k-point, away from Γ, VASP relaxed 15 defect structures with PBEsol, and then, with r²SCAN, the best at each charge that the defect held. A relaxation stops, often at its first step in the second functional, once it is predicted to gain under 4 meV more in the first or 8 meV in the second, and that gain is counted. One that runs out of steps may have up to 50 meV left. The size correction (after Kumagai and Oba) uses a static permittivity of 15 to 22 by axis. Of three sites it is on the one that is lowest at a charge of +1, by 0.15 and 0.30 eV in PBEsol. Its other charges were started only there, and on another site its levels may differ.", "Aligned by the mean electrostatic potential, HSE06's valence-band top lies 0.52 eV below r²SCAN's, and its conduction-band bottom 0.01 eV above r²SCAN's, whose gap is 3.10 eV with the supercell's settings. Unless it is said below, a deep level stays put while those edges move, so its depth changes by that edge's shift.", "It isn't known whether the defect can turn negative.", "At a charge of +1, it has 5 N at 2.35 to 2.77 Å, where Ca had 5 N at 2.35 to 2.79 Å. At a charge of 0 the defect has the localised electron. 37% of its orbital is on one Pr, with 18% in all on two Ca nearby. The Pr's 6 bonds to N, of 2.35 to 3.31 Å, change by between −0.01 and +0.17 Å.", "The following capture's numbers are only for information, and aren't settled, since the energy of one of its two charges isn't. At a charge of 0 the defect can capture a hole from the valence-band top, which frees 3.14 eV. The atoms then move, by 2.5 amu^½ Å in mass-weighted distance, and give 0.67 eV to phonons, so the emission peaks at 2.47 eV. Of that relaxation, 0.22 eV is the correction for the cell's size, mostly for the ions' polarisation beyond it. The motion and its forces are only those within the cell. By the forces that set off that motion, the phonons' mean energy is 52 meV, and so the Huang–Rhys factor is 13. That makes the band 0.44 eV wide at half its height in the cold, and 0.50 eV at 300 K. The two states' parabolas cross 2.3 eV up, which is the classical barrier to capture without light. Any error in HSE06's gap passes into these energies.", "At a charge of 0 the electron is loosely trapped. In our tests such ones came out up to 1.1 eV deeper than in HSE06, so that charge's energy and levels aren't settled.", "These numbers aren't settled, and are only for information. With the Fermi level at the valence-band top, the formation energy came out at 1.71 eV at a charge of 0. A localised carrier's energy is from an orbital of the distorted cell without it, and moves with its band edge from r²SCAN to HSE06. Counted from the valence-band top, the runs put the level (+1/0) at 3.14 eV.", "N₂ is taken as no richer than at 1000 K and 1 bar, and all else is at 0 K. With the Fermi level less than 1.43 eV above the valence-band top its energy is below zero, so it would form until it had pushed the Fermi level back.", "Only the nearest neighbours are listed, so longer bonds may be left out. HSE06 often makes so wide a gap too narrow, by a few tenths of an eV or, in the widest, by over 2 eV, so levels may lie further from one edge or both than is given, and one just inside the true gap may be missed. The edges' error also passes into the formation energies of charged states, and of those with a shallow or localised carrier."]}, "run_times": {"this_property": ["Our DFT code, r²SCAN single point (28 atoms, 24 k-points): 16 s on 4 vCPUs (AMD EPYC).", "Our DFT code, HSE06 single point with band energies (28 atoms, 18 k-points, bands at 6 k-points): 2.1 min on 16 vCPUs (AMD EPYC).", "Our DFT code, r²SCAN single point with band energies (28 atoms, 48 k-points, bands at 4 k-points): 11 s on 16 vCPUs (AMD EPYC).", "Our DFT code, r²SCAN DFPT Γ-point phonons, permittivity and Born charges with their ground state (28 atoms, 24 k-points, further k-points of its own for the field's response): 81 s on 16 vCPUs (AMD EPYC).", "pydefect, finite-size charge corrections, 23 runs: 2 to 5 s each on 4 vCPUs, summing to 64 s.", "Its runs, timed or not, include those on the perfect crystal, and any on an element, but not those behind its hull of competing phases."]}}